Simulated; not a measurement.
{"formula": "MnAlIrO6", "space_group": "P-31c", "property": "lattice thermal conductivity", "of": {"temperature_K": 300}, "method": {"name": "the phonons' Boltzmann equation with three-phonon, four-phonon and isotope scattering but none by electrons or spins, and wave-like tunnelling between branches, on forces from r²SCAN+U", "program": "The DFT code, phono3py 4.13 and FourPhonon 1.3, with our own scripts for the force constants", "known_error": "In our test on six metals, against the lattice's part in published calculations that have the electrons' scattering, three came within 15% and three were about 2 to 4 times too high, and four carbides and nitrides that we checked for their high values were 4 to 9 times too high."}, "notes": ["The crystal is taken as perfectly ordered, and any mixing of its elements on one kind of site, as in a solid solution, would usually lower the conductivity, and greatly if their masses differ widely.", "The conductivity is a mean over directions, for the perfect lattice as it is at 0 K, whether or not that survives to this temperature.", "The force constants were fitted to the forces in 78 randomly displaced supercells, without the long-range forces of Born charges, which need a gap.", "The forces are those of the ferrimagnetic state that was calculated, at 0 K. Heat that the spins carry is left out, and so is their scattering of phonons. That scattering would lower the lattice's part, above all where the spins are disordered.", "The strongest bonds set the cubic forces' share, which says little of a loosely held atom.", "The carriers' medians are weighted by the heat that each mode carries, and that of the free path needn't be the product of the other two. These medians follow whichever modes still carry the heat, so more scattering can raise them.", "Branches are counted from the lowest at each wavevector.", "The phonons' mesh has 405 wavevectors, and a listed mode's share of the heat is that of all its equivalent wavevectors together. The modes nearest Γ also stand for the longer waves that the mesh misses, so their shares, and those of the lowest frequencies, depend on the mesh.", "Tunnelling between branches is in the conductivity, and is left out of the shares of the heat and of the medians.", "The heat capacity and the diffusivity too are the vibrations' alone.", "The supercells' electrons are smeared by 0.2 eV, which weakens any anomaly that comes from the Fermi surface.", "Wavevectors q are in the reciprocal axes of the conventional cell.", "The values leave out spin–orbit coupling.", "The remaining notes are on the crystal's structure and ground state.", "The magnetic orders were compared without spin–orbit coupling, which is strong on Ir, and can change which is lowest.", "r²SCAN+U can choose the wrong magnetic order, or give one to a crystal that really has none."], "caution": "Some of these results are doubtful; see the notes after them.", "values": {"conductivity_W_per_m_K": 9.7, "conductivity_by_axis_W_per_m_K": {"a": 11, "b": 11, "c": 7.6}, "isotopically_pure_conductivity_W_per_m_K": 9.7, "conductivity_in_100_nm_grains_W_per_m_K": 6.7, "conductivity_by_axis_within_one_100_nm_grain_W_per_m_K": {"a": 7.3, "b": 7.3, "c": 5.4}, "frequency_below_which_heat_is_carried_in_100_nm_grains_cm-1": {"50%": 105, "90%": 304}, "percent_of_heat_by_the_lowest_three_branches_in_100_nm_grains": 66, "lattice_thermal_diffusivity_mm2_per_s": 3.1, "isochoric_heat_capacity_MJ_per_m3_K": 3.1, "heat_carriers": {"median_free_path_nm": 35, "median_speed_km_per_s": 3.6, "median_lifetime_ps": 10, "percent_of_heat_capacity_that_carries_half_the_heat": 1.3}, "frequency_below_which_heat_is_carried_cm-1": {"50%": 91, "90%": 245}, "percent_of_heat_by_frequency_cm-1": {"0 to 50": 22, "50 to 100": 36, "100 to 150": 27, "150 to 200": 4, "200 to 250": 2, "250 to 300": 2, "300 to 350": 2, "over 350": 5}, "percent_of_heat_by_branch": {"1": 28, "2": 28, "3": 19, "4": 5, "5": 5, "6": 3, "7 to 54": 12}, "modes_that_carry_the_most_heat": [{"branch": 1, "at": "q = (1/9, 0, 1/5)", "equivalent_wavevectors": 12, "frequency_cm-1": 43, "speed_km_per_s": 3.6, "lifetime_ps": 54, "percent_of_heat": 8.5}, {"branch": 2, "at": "q = (1/9, 0, 0)", "equivalent_wavevectors": 6, "frequency_cm-1": 40, "speed_km_per_s": 4.5, "lifetime_ps": 39, "percent_of_heat": 5.5}, {"branch": 3, "at": "q = (1/9, 0, 0)", "equivalent_wavevectors": 6, "frequency_cm-1": 61, "speed_km_per_s": 6.7, "lifetime_ps": 14, "percent_of_heat": 4.3}, {"branch": 3, "at": "q = (1/9, 0, 1/5)", "equivalent_wavevectors": 12, "frequency_cm-1": 78, "speed_km_per_s": 6.3, "lifetime_ps": 6.5, "percent_of_heat": 3.0}, {"branch": 2, "at": "q = (1/9, 0, 1/5)", "equivalent_wavevectors": 12, "frequency_cm-1": 48, "speed_km_per_s": 4.3, "lifetime_ps": 14, "percent_of_heat": 3.0}, {"branch": 2, "at": "q = (2/9, −1/9, 1/5)", "equivalent_wavevectors": 6, "frequency_cm-1": 75, "speed_km_per_s": 4.0, "lifetime_ps": 26, "percent_of_heat": 2.0}, {"branch": 2, "at": "q = (2/9, 0, 1/5)", "equivalent_wavevectors": 12, "frequency_cm-1": 79, "speed_km_per_s": 3.9, "lifetime_ps": 14, "percent_of_heat": 1.9}, {"branch": 1, "at": "q = (2/9, 0, 2/5)", "equivalent_wavevectors": 12, "frequency_cm-1": 83, "speed_km_per_s": 3.2, "lifetime_ps": 19, "percent_of_heat": 1.7}], "heat_capacity_weighted_anharmonic_linewidth_percent_of_frequency": 1.2, "cubic_forces_at_classical_thermal_displacements_percent_of_harmonic": 13, "four_phonon_percent_of_heat_carrying_phonons_scattering": 2, "tunnelling_percent_of_conductivity": 4}, "structure": {"cell": {"a": 4.855, "c": 8.414}, "sites": [["Mn", "2b", 0, 0, 0], ["Al", "2c", "1/3", "2/3", 0.25], ["Ir", "2d", "2/3", "1/3", 0.25], ["O", "12i", 0.0103, 0.3425, 0.1271]], "relaxed_in": "r²SCAN+U (U = 1.7 eV on Mn)", "starting_structure": "a calculated one from the Alexandria database"}, "ground_state": {"method": "r²SCAN+U", "program": "dft", "energy_above_hull_meV_per_atom": 121, "magnetic_order": "ferrimagnetic"}, "notes_on_the_results": {"notes": ["In r²SCAN+U the crystal has no gap, or one of under 0.1 eV. Heat that electrons carry, which is most of a good metal's, is left out, and so is their scattering of phonons. In our test, InAs, InSb and black phosphorus, whose calculated gaps are under 0.1 eV, came within 13% of their measured conductivities. Cu, TiC and θ-TaN came within 15% of the lattice's part in published calculations that have that scattering, but W was 4 times as high. Al was about 2 to 3.5 times as high as published even without it. TiN, HfN, TaC and NbC, which were checked for their high values, were 4 to 9 times as high as published lattice parts.", "The conductivity would be 2% higher without four-phonon scattering, and 1% lower in the relaxation-time approximation.", "Our own correction for the longest sound waves, which phono3py's mesh samples poorly, gives 12% of the conductivity.", "The grains' walls are taken to scatter every phonon. The conductivity in grains includes 0.39 W/(m K) of tunnelling, which was calculated again with the walls' scattering added to the modes' widths. The values by axis within one grain include tunnelling.", "Tunnelling isn't calculated again for the mean values without four-phonon scattering and with one isotope of each element, but is held at 0.39 W/(m K).", "By the fitted force constants, the lowest optical mode at Γ is 123 cm⁻¹, moving the atoms mostly perpendicular to c, with 69% of its kinetic energy on Ir and 23% on O; and the lowest mode of the waves that double the cell, at A, is 80 cm⁻¹, moving the atoms mostly perpendicular to c, with 57% of its kinetic energy on Ir, 25% on O and 11% on Mn. A mode can be low because its atoms are heavy, so these shares needn't show which atom is held most loosely. But a separate calculation by frozen waves gave 72 cm⁻¹ for the lowest optical mode at Γ. So at least one of the two calculations is off there, and the conductivity may be too.", "A separate calculation of its harmonic spectrum, by frozen waves, found no imaginary mode at its own wavevectors.", "The remaining notes are on the crystal's structure and ground state.", "The crystal comes out as a metal with its U, which suits insulators: a U favours moments, and an order of charges or orbitals that would open a gap can be missed."]}, "run_times": {"this_property": ["Drawing of randomly displaced supercells: 2 s on 4 vCPUs (AMD EPYC).", "r²SCAN+U single point, 82 runs (spin-polarised): from 40 s (54 atoms, 3×3×3 k-mesh) to 4.9 min (90 atoms, 48 k-points) on 16 vCPUs, summing to 2.5 h.", "phono3py and FourPhonon, phonon Boltzmann transport with three-phonon scattering and randomly sampled four-phonon processes, after a fit of force constants to given forces (18 atoms, 405 three-phonon q-points): 3.1 min on 16 vCPUs (AMD EPYC).", "Together these used 41 vCPU-hours."]}}